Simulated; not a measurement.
{"formula": "NiCrO4", "space_group": "Cmcm", "property": "relaxed structure and formation energy", "method": {"name": "r²SCAN+U (U = 2.4 eV on Ni and 1 eV on Cr)", "program": "dft", "known_error": "On oxides and halides with a U in our tests, it missed measured formation enthalpies by 0.03 eV per atom and volumes by 1% on average. Its competing phases and elements may have used any of our builds. Put on one zero, their energies agreed within 0.13 meV per atom in nine of ten, but about one magnetic run in fifty ended in another state."}, "notes": ["A learned potential took the relaxation's first steps, and DFT finished it. No distortion of lower symmetry was looked for, except any that an order of spins or orbitals brings, so the crystal may be unstable against one.", "The hull is built from a list of measured and predicted phases of these elements, in the same method. Most of those were relaxed by a learned potential and then loosely by DFT, which in a few left the potential's cell as it was.", "The energies of the metals with a U, and of O₂, F₂ and Cl₂, each have a shift that is fitted to measured formation enthalpies.", "A label such as O1 counts that element's sites, in the structure's order.", "The formation energy is relative to Ni's fitted energy, Cr's fitted energy and O₂'s fitted energy.", "Its gap is called direct or indirect in the zone of the magnetic cell, which is twice as large as the crystal's primitive cell and folds its bands.", "In our tests on oxides of divalent Mn or Ni, the gap in r²SCAN with a U was mostly too narrow, by up to 1.8 eV.", "r²SCAN+U can choose the wrong magnetic order, or give one to a crystal that really has none."], "values": {"formation_energy_eV_per_atom": -1.564, "energy_above_hull_meV_per_atom": 0, "band_gap_eV": 2.2, "gap_is_direct": false, "least_direct_gap_eV": 2.22, "density_g_per_cm3": 4.19, "volume_Å3_per_atom": 11.55, "magnetic_order": "antiferromagnetic", "kind_of_order_is_decided_in_this_method": true, "net_moment_μB_per_formula_unit": 0.0, "dimensions_of_bonding": 3, "is_polar": false, "nearest_neighbours_Å": {"Cr–O": 1.61, "Ni–O": 2.02}, "neighbours": {"Ni": "6 O (2 at 2.02 and 4 at 2.06 Å) [NiO₆ octahedron, angles 82 to 98°]", "Cr": "4 O (2 at 1.61 and 2 at 1.69 Å) [CrO₄ tetrahedron]", "O1": "1 Cr at 1.61 Å and 1 Ni at 2.02 Å (Cr–O–Ni 132°)", "O2": "1 Cr at 1.69 Å and 2 Ni at 2.06 Å"}, "shortest_distances_of_other_pairs_Å": {"Ni–Ni": 3.09, "Ni–Cr": 3.32, "Cr–Cr": 3.87}, "lowest_mixture_of_other_formulas": [{"formula": "Cr5O12", "space_group": "Pbcn", "share_of_atoms": 0.567, "formation_energy_eV_per_atom": -1.84, "structure_is_from": "the Materials Project"}, {"formula": "Ni7O8", "space_group": "Fm-3m", "share_of_atoms": 0.357, "formation_energy_eV_per_atom": -1.166, "structure_is_from": "our own calculations"}, {"formula": "O2", "share_of_atoms": 0.076}], "energy_above_that_mixture_meV_per_atom": -105}, "measured": ["Measured at an unlisted temperature: a = 5.482 Å, b = 8.237 Å and c = 6.147 Å (Muller et al., Zeitschrift für Kristallographie 130, 112, 1969; COD 1008082). The relaxed volume is 0.1% smaller. In the measured cell, the relaxed fractional coordinates put every atom within 0.09 Å of its measured place.", "Measured: volume 11.51 Å³/atom (diffraction).", "Measured: volume 11.57 Å³/atom (diffraction)."], "structure": {"cell": {"a": 5.466, "b": 8.211, "c": 6.175}, "sites": [["Ni", "4a", 0, 0, 0], ["Cr", "4c", 0, 0.3576, 0.25], ["O", "8f", 0, 0.2438, 0.0381], ["O", "8g", 0.2541, 0.4745, 0.25]], "relaxed_in": "r²SCAN+U (U = 2.4 eV on Ni and 1 eV on Cr)", "before_relaxation": {"source": "a measured one from the Crystallography Open Database", "space_group": "Cmcm", "cell": {"a": 5.482, "b": 8.237, "c": 6.147}, "sites": [["Ni", "4a", 0, 0, 0], ["Cr", "4c", 0, 0.355, 0.25], ["O", "8f", 0, 0.24, 0.03], ["O", "8g", 0.24, 0.48, 0.25]]}}, "notes_on_the_results": {"notes": ["Through its 6 O, Ni shares edges with 2 Ni, and corners with 6 Cr. Through its 4 O, Cr shares corners with 6 Ni.", "Learned potentials relaxed some other structures of this formula and put them higher, and DFT didn't calculate them. The nearest are in space groups C2/m and P2/c, and are estimated to lie about 70 and 130 meV per atom higher.", "The relaxed crystal is itself among the listed phases, one from the Materials Project, and the Materials Project or the COD lists a sample in its space group.", "Occupations of the d shells' natural orbitals, out of 1 for each spin, with U = 1 eV on Cr and 2.4 eV on Ni: Ni, majority 1.00, 0.99 × 2, 0.98 × 2 and minority 0.99 × 3, 0.14 × 2; Cr, 0.45, 0.44 × 2, 0.41 × 2 in both spins."]}, "run_times": {"relaxation_and_ground_state": ["r²SCAN+U single point, 13 runs: from 8 s (12 atoms, 72 k-points, spin-polarised, light settings) to 42 s (24 atoms, 30 k-points, spin-polarised, light settings) on 4 vCPUs, summing to 3.5 min.", "r²SCAN+U single point, 5 runs (spin-polarised): from 9 s (24 atoms, 64 k-points, light settings) to 22 s (24 atoms, 144 k-points) on 16 vCPUs (AMD EPYC), summing to 63 s.", "r²SCAN+U relaxation (12 atoms, 60 k-points, spin-polarised, 7 steps): 18 s on 4 vCPUs (AMD EPYC).", "r²SCAN+U relaxation (24 atoms, 144 k-points, spin-polarised, 5 steps): 28 s on 16 vCPUs (AMD EPYC).", "r²SCAN+U single point with band energies, 2 runs (24 atoms, 144 k-points, spin-polarised): 20 s (bands at 11 k-points) and 29 s (bands at 73 k-points) on 16 vCPUs (AMD EPYC).", "Together these used 53 vCPU-minutes."]}}